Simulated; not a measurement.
{"formula": "Hf2VFe3", "space_group": "R-3m", "property": "electric field gradients and quadrupole couplings", "method": {"name": "r²SCAN", "program": "dft", "known_error": "In our tests on 74 crystals, none a known magnet or with a U, 83 quadrupole couplings lay typically 10% from the measured ones, but small ones can be far off, and in four salts with nearly degenerate d orbitals Fe's Mössbauer splittings were mostly 1.6 to 3 times too large."}, "notes": ["The gradients are for atoms at rest. Vzz is the tensor's principal value of largest size. A coupling is the size of eQVzz/h, for the isotope's tabulated quadrupole moment Q (Stone, IAEA, INDC(NDS)-0833, 2021).", "Spin–orbit coupling is left out, which can move the gradients at and beside Hf. In our tests it moved some heavy elements' by next to nothing, and Bi's in Bi₂Se₃ by over half.", "The gradients are those of the magnetic state, whose order, uneven filling of the orbitals or slight distortion can give a site a gradient or an asymmetry that the structure's symmetry forbids. Where it makes a site's atoms differ, the largest is given. An NQR line leaves out the hyperfine field of that order, which would split it.", "The remaining notes are on the crystal's structure and ground state.", "r²SCAN puts the magnetic metals Cr, Fe and Co too low in energy beside many of their compounds, so one that has been made can seem unstable, most of all where that element is among its competing phases.", "r²SCAN can give a metal moments that are too large, or that the real one lacks, and can choose the wrong order."], "caution": "Some of these results are doubtful; see the notes after them.", "values": {"sites": {"Hf": {"Vzz_1e21_V_per_m2": 0.14, "asymmetry": 0.0, "isotope": "177Hf", "quadrupole_coupling_size_MHz": 11.5, "highest_NQR_line_MHz": 2.47}, "V": {"Vzz_1e21_V_per_m2": -2.67, "asymmetry": 0.0, "Vzz_axis": "along c", "isotope": "51V", "quadrupole_coupling_size_MHz": 3.36, "highest_NQR_line_MHz": 0.72}, "Fe": {"Vzz_1e21_V_per_m2": -2.59, "asymmetry": 0.09}}}, "structure": {"cell": {"a": 5.034, "c": 12.189}, "sites": [["Hf", "6c", 0, 0, 0.375], ["V", "3a", 0, 0, 0], ["Fe", "9d", 0.5, 0, 0.5]], "relaxed_in": "r²SCAN", "starting_structure": "a calculated one from the Alexandria database"}, "ground_state": {"method": "r²SCAN", "program": "dft", "energy_above_hull_meV_per_atom": 10, "magnetic_order": "ferrimagnetic"}, "notes_on_the_results": {"notes": ["By Löwdin's projections, V's d orbitals hold 3.96 electrons, and dxy + dx²−y² − (dxz + dyz)/2 − dz² is +0.01, with z along the axis of Vzz. These counts move charge from anions to cations, so they compare only between sites with like neighbours, and to about 0.03 electron. A positive imbalance makes Vzz more positive, but uneven p orbitals, which aren't counted, often outweigh it.", "At Hf and Fe, a coarser mesh of k-points may change the gradient by up to a quarter, or by 0.04 × 10²¹ V/m² where it is small."]}, "run_times": {"this_property": ["r²SCAN single point with electric field gradients, 2 runs (6 atoms, spin-polarised): 36 s (13×13×13 k-mesh) and 79 s (17×17×17 k-mesh) on 16 vCPUs (AMD EPYC).", "r²SCAN single point (6 atoms, 1,024 k-points, spin-polarised): 74 s on 4 vCPUs (AMD EPYC).", "Together these used 36 vCPU-minutes."]}}